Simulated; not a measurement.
{"formula": "C2H12N2O16S3U2", "space_group": "P1", "property": "Bader charges", "method": {"name": "r²SCAN+rVV10, with Bader's analysis of the density", "program": "our DFT code", "known_error": "In our tests on over 100 crystals, our DFT code's and VASP's mean charges of an element differed by 0.01 e in the median, and by about 0.3 e at most, in perchlorates, where our DFT code's match a calculation with all the electrons."}, "notes": ["Sites are numbered by element in the order of the structure's list, and are given only where an element's atoms differ by 0.05 e or more.", "A Bader charge is not an oxidation state: in a salt it's usually smaller, and in an alloy it also counts how the atoms share the space.", "Our own script averages the atoms' charges, and gives any maximum of the density on a bond between two like atoms of a non-metal or metalloid to those atoms.", "The values leave out spin–orbit coupling.", "The remaining notes are on the crystal's structure and ground state.", "Where empty 5f levels set the gap, that in r²SCAN+rVV10 can be far narrower than a hybrid functional's, and we haven't tested it against measurement.", "With spin–orbit coupling a gap in r²SCAN+rVV10 is usually too narrow, so it needn't be nearer the real one than the gap without."], "caution": "The crystal's structure or ground state is in some doubt; see the notes after the results.", "values": {"mean_charges_e": {"N": -1.13, "H": 0.29, "U": 3.14, "C": 0.26, "S": 4.1, "O": -1.27}, "charges_of_unlike_sites_e": {"H1": 0.08, "H2": 0.1, "H3": 0.49, "H4": 0.07, "H5": 0.51, "H6": 0.5, "H7": 0.08, "H8": 0.48, "H9": 0.08, "H10": 0.08, "H11": 0.08, "H12": 0.49, "H13": 0.1, "H14": 0.1, "H15": 0.51, "H16": 0.12, "H17": 0.12, "H18": 0.5, "H19": 0.49, "H20": 0.52, "H21": 0.08, "H22": 0.48, "H23": 0.49, "H24": 0.5, "O1": -1.39, "O2": -1.41, "O3": -0.92, "O4": -0.94, "O5": -1.39, "O6": -1.39, "O7": -1.39, "O8": -1.39, "O9": -1.4, "O10": -1.4, "O11": -1.4, "O12": -1.4, "O13": -1.39, "O14": -1.38, "O15": -0.87, "O16": -0.87, "O17": -0.87, "O18": -0.89, "O19": -1.38, "O20": -1.39, "O21": -1.4, "O22": -1.4, "O23": -1.4, "O24": -1.41, "O25": -1.39, "O26": -1.39, "O27": -1.4, "O28": -1.39, "O29": -0.92, "O30": -0.94, "O31": -1.41, "O32": -1.41}, "mean_basin_volumes_Å3": {"N": 13.1, "H": 4.4, "U": 14.6, "C": 10.0, "S": 3.5, "O": 15.8}}, "structure": {"cell": {"a": 8.387, "b": 9.733, "c": 9.781, "alpha": 89.81, "beta": 83.88, "gamma": 90.26}, "sites": [["N", "1a", -0.0018, -0.0065, 0.0011], ["N", "1a", 0.0045, 0.6143, 0.4359], ["N", "1a", 0.1452, 0.1466, 0.4362], ["N", "1a", 0.9621, 0.4901, 0.9586], ["H", "1a", 0.0294, 0.6498, 0.0844], ["H", "1a", 0.0094, 0.7141, 0.6266], ["H", "1a", 0.0243, 0.1618, 0.438], ["H", "1a", 0.0221, 0.1866, 0.0928], ["H", "1a", 0.0572, 0.9347, 0.924], ["H", "1a", 0.071, 0.5435, 0.3767], ["H", "1a", 0.0803, 0.1806, 0.9114], ["H", "1a", 0.0753, 0.479, 0.91], ["H", "1a", 0.1151, 0.5553, 0.6098], ["H", "1a", 0.1319, 0.0233, 0.6142], ["H", "1a", 0.1456, 0.2039, 0.6431], ["H", "1a", 0.1775, 0.0636, 0.3751], ["H", "1a", 0.1977, 0.7051, 0.5241], ["H", "1a", 0.206, 0.1079, 0.0272], ["H", "1a", 0.2019, 0.2332, 0.3936], ["H", "1a", 0.3174, 0.111, 0.5732], ["H", "1a", 0.8185, 0.6347, 0.072], ["H", "1a", 0.8816, 0.0069, 0.9801], ["H", "1a", 0.8934, 0.5722, 0.464], ["H", "1a", 0.8843, 0.4671, 0.8873], ["H", "1a", 0.9468, 0.703, 0.9317], ["H", "1a", 0.9455, 0.4201, 0.0372], ["H", "1a", 0.9871, 0.6996, 0.3768], ["H", "1a", 0.9933, 0.94, 0.0924], ["U", "1a", 0.4353, 0.8255, 0.2266], ["U", "1a", 0.4362, 0.4274, 0.8431], ["U", "1a", 0.689, 0.311, 0.3107], ["U", "1a", 0.6919, 0.9314, 0.7083], ["C", "1a", 0.0826, 0.1272, 0.009], ["C", "1a", 0.0878, 0.6502, 0.5584], ["C", "1a", 0.1881, 0.1192, 0.5773], ["C", "1a", 0.9373, 0.63, 0.0166], ["S", "1a", 0.3243, 0.7822, 0.8846], ["S", "1a", 0.328, 0.4689, 0.2059], ["S", "1a", 0.5656, 0.622, 0.5225], ["S", "1a", 0.5678, 0.1256, 0.0231], ["S", "1a", 0.7895, 0.286, 0.6556], ["S", "1a", 0.805, 0.9574, 0.3458], ["O", "1a", 0.2184, 0.8531, 0.8007], ["O", "1a", 0.2274, 0.4029, 0.3182], ["O", "1a", 0.2552, 0.3626, 0.7877], ["O", "1a", 0.264, 0.8953, 0.3267], ["O", "1a", 0.2901, 0.6181, 0.2071], ["O", "1a", 0.2888, 0.6319, 0.8902], ["O", "1a", 0.2945, 0.4109, 0.0716], ["O", "1a", 0.2988, 0.8372, 0.0277], ["O", "1a", 0.4584, 0.5592, 0.6343], ["O", "1a", 0.4637, 0.0586, 0.1355], ["O", "1a", 0.4663, 0.6872, 0.4258], ["O", "1a", 0.469, 0.1972, 0.9298], ["O", "1a", 0.4967, 0.7979, 0.8335], ["O", "1a", 0.502, 0.4527, 0.2191], ["O", "1a", 0.5195, 0.225, 0.3924], ["O", "1a", 0.5304, 0.0151, 0.6437], ["O", "1a", 0.5996, 0.7554, 0.1237], ["O", "1a", 0.6093, 0.4951, 0.9073], ["O", "1a", 0.6148, 0.3136, 0.6808], ["O", "1a", 0.631, 0.9287, 0.3486], ["O", "1a", 0.676, 0.2252, 0.0817], ["O", "1a", 0.6742, 0.7228, 0.5773], ["O", "1a", 0.6668, 0.0203, 0.9455], ["O", "1a", 0.6697, 0.5162, 0.45], ["O", "1a", 0.8227, 0.1499, 0.716], ["O", "1a", 0.8314, 0.2756, 0.5031], ["O", "1a", 0.8371, 0.097, 0.2847], ["O", "1a", 0.8475, 0.9598, 0.4898], ["O", "1a", 0.8598, 0.8532, 0.7725], ["O", "1a", 0.8646, 0.3944, 0.2287], ["O", "1a", 0.8859, 0.3927, 0.7091], ["O", "1a", 0.9033, 0.8565, 0.2659]], "relaxed_in": "r²SCAN+rVV10", "starting_structure": "a calculated one from the Materials Project"}, "ground_state": {"method": "r²SCAN+rVV10", "program": "our DFT code", "energy_above_hull_meV_per_atom": 64, "magnetic_order": "none"}, "notes_on_the_results": {"notes": ["The remaining notes are on the crystal's structure and ground state.", "The ground state's band edges weren't searched for again with spin–orbit coupling, so its gap with that may be too wide."]}, "run_times": {"this_property": ["Our DFT code, r²SCAN+rVV10 single point with Bader charges (74 atoms, 48 k-points): 2.5 min on 16 vCPUs (AMD EPYC)."]}}